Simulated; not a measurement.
{"formula": "Pb2SiS4", "space_group": "P2_1/c", "property": "large polarons", "method": {"name": "r²SCAN, by Fröhlich's model and Feynman's solution of it, from the band masses, the Born charges and the vibrations at Γ", "program": "dft", "known_error": "In our tests on six simple semiconductors and halides, the electrons' coupling lay within 20% of the value that follows from measurements in five (listed by Devreese, arXiv:cond-mat/0004497) and was half of it in CuCl (whose measured phonon we took from memory), and holes, edges of d or f bands and compounds of Pb, Bi or Po weren't tested."}, "notes": ["Spin–orbit coupling is left out. Where an edge is made of the levels of Pb, other than s levels, it can change that carrier's mass severalfold, and the other values change with the mass.", "Masses are in electron masses, at the polar phonons' energy from each band edge, and α is the Fröhlich coupling. The model leaves out short-range forces, which can trap a carrier whatever its α.", "Here k is in the reciprocal vectors of the cell that is given.", "The remaining notes are on the crystal's structure and ground state.", "The gap in r²SCAN is typically 20 to 30% too narrow, by our tests.", "With spin–orbit coupling a gap in r²SCAN is usually too narrow, so it needn't be nearer the real one than the gap without."], "caution": "The crystal's structure or ground state is in some doubt; see the notes after the results.", "values": {"electron_frohlich_coupling": 2.88, "electron_polaron_binding_meV": 59, "electron_polaron_mass_m_e": 1.4, "hole_frohlich_coupling": 5.06, "hole_polaron_binding_meV": 108, "hole_polaron_mass_m_e": null, "mean_longitudinal_polar_phonon_meV": 20}, "structure": {"cell": {"a": 6.637, "b": 6.823, "c": 16.862, "beta": 108.56}, "sites": [["Pb", "4e", 0.2436, 0.2949, 0.0215], ["Pb", "4e", 0.2641, 0.1739, 0.7897], ["Si", "4e", 0.2103, 0.7419, 0.3977], ["S", "4e", -0.0056, 0.489, 0.1396], ["S", "4e", -0.0153, 0.5099, 0.6243], ["S", "4e", 0.3807, 0.7221, 0.0273], ["S", "4e", 0.42, 0.7161, 0.3251]], "relaxed_in": "r²SCAN", "starting_structure": "a measured one from the Crystallography Open Database"}, "ground_state": {"method": "r²SCAN", "program": "dft", "energy_above_hull_meV_per_atom": 5, "magnetic_order": "none"}, "notes_on_the_results": {"notes": ["ε∞ is 6.76 and ε₀ is 31.6, and 1/ε∞ − 1/ε₀, as a mean over directions, is 0.115. The longitudinal polar modes that screen most lie between 8 and 63 meV. One mean stands for them only roughly.", "Electrons, at the zone-boundary point k = (0.5, 0, 0): the conductivity mass is 0.56, and α uses ⟨√m⟩² = 0.80. Summed over the polar modes, α is 2.88, and with a mean phonon of 20 meV the length √(ħ/2mω) is 15.6 Å. The polaron is bound by 58.6 meV, and its mass is 1.4. With the band's anisotropy, the coupling adds to the polaron's mass, to first order, as α = 4.10 would in a round band. By direction and band, the masses run from about 0.28 to 24 or more, so one mass stands for them only roughly. Another valley at the zone-boundary point k = (0.5, 0.5, −0.5), 0.10 eV further from the gap, is left out. At 0.50 Å⁻¹ from this edge the band is still within 0.04 eV of it, so these carriers' values are rough.", "Holes, at a point near k = (0.33, 0, −0.33): the conductivity mass is 2.1, and α uses ⟨√m⟩² = 2.5. Summed over the polar modes, α is 5.06, and with a mean phonon of 20 meV the length √(ħ/2mω) is 8.7 Å. The polaron is bound by 108 meV, and its mass is 9.2. With the band's anisotropy, the coupling adds to the polaron's mass, to first order, as α = 5.53 would in a round band. The polaron's mass counts as no value, since at so strong a coupling it rises steeply with any error in α, and the carrier may trap itself. At the zone-boundary point k = (0.5, 0, 0) the valence bands are within 0.03 eV of this edge, which a parabola with that conductivity mass wouldn't be, so the holes' values are rough.", "Each band within 0.12 eV of an edge is calculated out to 0.4 Å⁻¹ from it, and interpolated smoothly between the calculated directions. The conductivity mass is from the carriers' mean squared speed in those bands, by Boltzmann's weights. Their kT is set to two fifths of the phonons' energy, so that a parabolic band's current would be carried at that energy.", "For the coupling and the range of masses, a band is taken as a parabola in each direction, which understates α and the polaron's mass where it flattens further out. Where it doesn't reach the phonons' energy, the parabola is fitted where it comes nearest to that, and is rough. In the coupling, a split-off band counts by its Boltzmann factor at 300 K, or is left out if it's over 0.04 eV away and flat in some direction. A polaron's mass is the conductivity mass times the factor that Feynman's whole solution gives for the ellipsoid that best fits its band.", "The remaining notes are on the crystal's structure and ground state.", "Its volume ends 6% larger than in the measured structure from which it began, which is beyond the usual error.", "The crystal lies 5 meV per atom above another structure of this formula, one built by analogy with a form of Pb₂SiSe₄, in space group P2_1/c too but with its atoms arranged differently."]}, "run_times": {"this_property": ["r²SCAN DFPT Γ-point phonons, permittivity and Born charges with their ground state (28 atoms, 24 k-points, further k-points of its own for the field's response): 77 s on 16 vCPUs (AMD EPYC).", "r²SCAN DFPT Γ-point phonons with their ground state (28 atoms, 80 k-points): 6.3 min on 16 vCPUs (Intel Xeon).", "r²SCAN single point with band energies, 5 runs (28 atoms, 18 k-points): from 8 s (bands at 20 k-points) to 80 s (bands at 196 k-points) on 16 vCPUs, summing to 2.4 min.", "r²SCAN single point with band energies (28 atoms, 18 k-points, bands at 169 k-points): 3.0 min on 16 vCPUs (Intel Xeon).", "Together these used 3.5 vCPU-hours."]}}